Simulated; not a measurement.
{"formula": "RbTl4Br2Cl3", "space_group": "Immm", "property": "electric field gradients and quadrupole couplings", "method": {"name": "r²SCAN+rVV10", "program": "dft", "known_error": "In our tests on 74 crystals, 83 quadrupole couplings of various elements lay typically 10% from the measured ones, and within 25% four times in five, though small ones can be far off."}, "notes": ["The gradients are for atoms at rest. Vzz is the tensor's principal value of largest size. A coupling is the size of eQVzz/h, for the isotope's tabulated quadrupole moment Q (Stone, IAEA, INDC(NDS)-0833, 2021). A site's number counts its element's sites in the structure's order.", "Spin–orbit coupling is left out, which can move the gradients at and beside Tl. In our tests it moved some heavy elements' by next to nothing, and Bi's in Bi₂Se₃ by over half.", "We haven't compared a gradient at Tl1 and Tl2 with measurement, so the known error doesn't cover it.", "The remaining notes are on the crystal's structure and ground state.", "Without spin–orbit coupling, the gap in r²SCAN+rVV10 of a halide of Tl or Pb is typically about 10% too narrow.", "With spin–orbit coupling a gap in r²SCAN+rVV10 is usually too narrow, so it needn't be nearer the real one than the gap without."], "values": {"sites": {"Rb": {"Vzz_1e21_V_per_m2": -0.162, "asymmetry": 0.53, "isotope": "87Rb", "quadrupole_coupling_size_MHz": 0.522, "highest_NQR_line_MHz": 0.273}, "Tl1": {"Vzz_1e21_V_per_m2": -3.55, "asymmetry": 0.07}, "Tl2": {"Vzz_1e21_V_per_m2": 2.89, "asymmetry": 0.06}, "Br": {"Vzz_1e21_V_per_m2": 0.62, "asymmetry": 0.75, "isotope": "79Br", "quadrupole_coupling_size_MHz": 4.64, "highest_NQR_line_MHz": 2.53}, "Cl1": {"Vzz_1e21_V_per_m2": -2.51, "asymmetry": 0.09, "Vzz_axis": "along b (towards a neighbouring Rb)", "isotope": "35Cl", "quadrupole_coupling_size_MHz": 4.96, "highest_NQR_line_MHz": 2.48}, "Cl2": {"Vzz_1e21_V_per_m2": 1.47, "asymmetry": 0.08, "Vzz_axis": "along b (towards a neighbouring Tl)", "isotope": "35Cl", "quadrupole_coupling_size_MHz": 2.91, "highest_NQR_line_MHz": 1.46}}}, "structure": {"cell": {"a": 4.583, "b": 6.498, "c": 22.998}, "sites": [["Rb", "2a", 0, 0, 0], ["Tl", "4i", 0, 0, 0.1957], ["Tl", "4i", 0, 0, 0.4029], ["Br", "4j", 0.5, 0, 0.3003], ["Cl", "2d", 0.5, 0, 0.5], ["Cl", "4j", 0.5, 0, 0.0994]], "relaxed_in": "r²SCAN+rVV10", "starting_structure": "a calculated one, made by putting other elements into a structure from the Materials Project or the Crystallography Open Database and relaxing it with the learned potential PET-OMat"}, "ground_state": {"method": "r²SCAN+rVV10", "program": "dft", "energy_above_hull_meV_per_atom": 32, "magnetic_order": "none"}, "notes_on_the_results": {"notes": ["By Löwdin's projections, Cl1's p orbital along the axis of Vzz holds 1.92 electrons, and the two across it 1.82 each on average; Cl2's p orbital along the axis of Vzz holds 1.82 electrons, and the two across it 1.87 each on average. These counts move charge from anions to cations, so they compare only between sites with like neighbours, and to about 0.03 electron. In our tests an imbalance of under 0.2 electron followed the gradient poorly."]}, "run_times": {"this_property": ["r²SCAN+rVV10 single point with electric field gradients (10 atoms, 120 k-points): 14 s on 4 vCPUs (AMD EPYC).", "r²SCAN+rVV10 single point (10 atoms, 120 k-points): 14 s on 4 vCPUs (AMD EPYC).", "Together these used 1.9 vCPU-minutes."]}}